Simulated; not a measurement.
{"formula": "TlFe(PO4)2", "space_group": "C2/m", "property": "magnetic ground state among collinear orders", "method": {"name": "r²SCAN+U (U = 2.5 eV on Fe)", "program": "dft", "known_error": "On oxides and halides with a U in our tests, it told rightly whether a magnet has a net moment or is an antiferromagnet in 158 of 184, missed measured ordered moments by 0.3 μB on average, and gave an order to 10 of 11 that really have none. Its competing phases and elements may have used any of our builds. Put on one zero, their energies agreed within 0.13 meV per atom in nine of ten, but about one magnetic run in fifty ended in another state."}, "notes": ["The moments are spins alone, and a site's is that within a sphere whose radius is about 0.4 of its atom's shortest bond.", "A label such as O1 counts that element's sites, in the structure's order.", "The values with spin–orbit coupling rest on a further run, with no atom moved and the spins started along c. All the others leave it out.", "In our tests on oxides, the gap in r²SCAN with a U missed measured ones by 0.5 eV on average, and was about as often too wide as too narrow."], "caution": "Some of these results are doubtful; see the notes after them.", "structure": {"cell": {"a": 7.991, "b": 5.318, "c": 6.783, "beta": 91.23}, "sites": [["Tl", "2a", 0, 0, 0], ["Fe", "2c", 0, 0, 0.5], ["P", "4i", 0.3496, 0, 0.2661], ["O", "4i", 0.2333, 0, 0.4384], ["O", "4i", 0.263, 0, 0.0617], ["O", "8j", 0.0373, 0.2612, 0.7234]], "relaxed_in": "r²SCAN+U (U = 2.5 eV on Fe)", "starting_structure": "a calculated one, made by putting other elements into a structure from the Materials Project or the Crystallography Open Database and relaxing it with the learned potential PET-OMat"}, "values": {"magnetic_order": "antiferromagnetic", "kind_of_order_is_decided_in_this_method": true, "net_moment_μB_per_formula_unit": 0.0, "site_moments_μB": {"Fe": [4.0, -4.0], "O1": [0.09, -0.09], "O3": [0.06, -0.06]}, "with_spin_orbit": {"sizes_of_spin_moments_μB": {"Fe": 4.0}}, "without_it_on_the_same_k_points": {"sizes_of_spin_moments_μB": {"Fe": 4.0}}, "list_of_orders": [{"order": "the ground state's order (spins opposed in half of the Fe–Fe pairs at 4.80 Å and none at 6.78 Å)", "energy_meV_per_magnetic_atom": -7.0}, {"order": "spins opposed in half of the Fe–Fe pairs at 4.80 Å and all at 6.78 Å", "energy_meV_per_magnetic_atom": -6.9}, {"order": "spins opposed in all of the Fe–Fe pairs at 4.80 Å and none at 6.78 Å", "energy_meV_per_magnetic_atom": -2.2}, {"order": "spins opposed in all of the Fe–Fe pairs at 4.80 Å and all at 6.78 Å", "energy_meV_per_magnetic_atom": -1.8}, {"order": "parallel spins", "energy_meV_per_magnetic_atom": 0}]}, "ground_state": {"method": "r²SCAN+U", "program": "dft", "energy_above_hull_meV_per_atom": 0}, "notes_on_the_results": {"notes": ["By their coarse meshes of k-points, the list's energies can be several meV off.", "Spins are opposed in half of the Fe–Fe pairs at 4.80 Å and in all at 5.32 Å. The spins form alternating (110) layers, 4.4 Å apart.", "This is the lowest state found from seven collinear starts. The list's distances and energies, per Fe, are from rougher runs with fewer k-points, on the structure relaxed from parallel spins. With the full k-points, and relaxed only where that promised a gain, this state lies 7.0 meV per Fe below parallel spins. Relaxing this order promised next to no gain, so its structure is the one to which the parallel start relaxed. The list leaves out further states, from −0.6 up."]}}